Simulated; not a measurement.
{"step": "CH3NCH* → CH3N* + CH*", "face": "Al₃Sc(111)", "about": "Part of a network of reactions for the thermal atomic layer deposition of Al3Sc on itself. The slab was cut from the crystal at rev-vdW-DF2's lattice (a = 4.094 Å), and is 7.3 Å thick, with its lowest 50% of atoms held and Al and Sc outermost. In rev-vdW-DF2 it had the lowest surface energy of 9 endings of 5 low-index faces that aren't polar, each in its smallest cell, at chemical potentials midway between those of the film's equilibria with its two neighbouring solids. In rev-vdW-DF2's tests of this slab with Cl, CO and an adatom, a finer k-mesh than the energies' moved an energy of adsorption by up to 0.03 eV (2.3%), a wider cell (where the site was the same) by 0.04 eV (2.8%), and more held layers by 0.11 eV (7.6%), where the percentages are of those energies' mean size.", "method": "Plane-wave PAW DFT in our DFT code. rev-vdW-DF2 made the structures and vibrations, from starts that learned potentials proposed, and r²SCAN+rVV10, optB88-vdW and RPBE are single points on those structures. optB88-vdW is close kin to rev-vdW-DF2, so their agreement shows little, and RPBE has no dispersion, so it binds large fragments too weakly. A star marks what is adsorbed. Each fragment is alone in its cell on a clean face, where a film that grows is crowded and rough. Energies are electronic, with no zero-point energy unless they say so. The slab is Al48Sc16, with its lowest 32 atoms held, in a cell of 1.16 nm² by 25 Å, with a dipole correction. Its k-mesh is 2×2 shifted for structures and 3×3 shifted for energies, which are extrapolated from a Gaussian smearing of 0.2 eV. Each energy had a search for lower electronic states. rev-vdW-DF2's also tested for a magnet, and the other methods have spin only where it found one. Wavenumbers are with the slab held still, so by the reduced mass the stretch of a bond to one of its atoms is too low, by up to about half where that atom is much the lighter. Reactants and products are each at their lowest found, and apart, from runs that aren't among those timed here. Atoms count as bonded within 1.22 times the sum of their covalent radii plus 0.1 Å, and hollows of different stacking aren't told apart.", "search": "The learned potential PET-MAD began 18 scans and 40 guesses with the bonds half made, and refined the lowest, which it also tried at 24 other places. Another learned potential climbed from 32 copies of the lowest tops. DFT tried 2 of the lowest paths, and a lower one may exist. Moves between sites and conformers are taken to be faster than the step. One calculator jumped between all these structures, which is the likely cause of any warning on its trajectory's energy.", "known_errors": ["Against 15 barriers of small molecules on Ru, Rh, Ir and NiAl, derived from measurements (three are those of functionals that match molecular beams, one of them RPBE), the mean absolute error was 0.41 eV (46% of the mean size) in rev-vdW-DF2, 0.50 (55%) in r²SCAN+rVV10, 0.35 (39%) in optB88-vdW and 0.16 (18%) in RPBE. On average rev-vdW-DF2 put the 7 from the gas 0.56 eV (77%) too low, the 5 splittings on the surface 0.29 eV (31%) too low and the 3 recombinations 0.28 eV (22%) too high. In rev-vdW-DF2, 29 differences between them of over 0.2 eV (0.87 on average) were 58% off, and 86% had the right sign. So rev-vdW-DF2 missed our pass mark (0.2 eV and 25%, with differences under 50% off and 85% right in sign). RPBE met it. Trends between faces are barely tested. No measured case had a halogen, a precursor or a large ligand, or was on Mo or a silicide.", "A random 162 steps were searched again on PET-MAD alone, about three times as hard and from another seed. In rev-vdW-DF2 its top was over 0.1 eV lower (about 14% of a typical barrier) in 24, and that much higher in 11. Only 10 of the lower ones were converged saddles that lead to the products, and those were at most 0.5 eV lower.", "As a test of the program alone, VASP made r²SCAN+rVV10 single points on the same structures for 1099 steps of smaller fragments without spin. Its barriers differed from our DFT code's by a mean 0.004 eV (0.6% of their mean size), and by at most 0.03."], "outcome": "The top is a saddle that was converged on DFT's forces, with a negative curvature along its mode. DFT relaxations from its two sides gave the structures before and after it. Those could stop at 0.05 eV/Å, so either may be a shelf and no true minimum.", "top_above_the_reactants_eV": {"rev-vdW-DF2": 0.8, "r²SCAN+rVV10": 0.77, "optB88-vdW": 0.73, "RPBE": 0.94, "range": "0.21 eV, 26% of their mean size (0.07 eV without RPBE)"}, "reaction_energy_eV": {"rev-vdW-DF2": -0.6, "r²SCAN+rVV10": -0.79, "optB88-vdW": -0.72, "RPBE": -0.42, "range": "0.37 eV, 58% of their mean size (0.19 eV without RPBE)", "signs": "agree"}, "rates": {"about": "By transition-state theory, at kT/h over the highest in free energy of the top and the two sides, with no tunnelling, diffusion or count of equivalent paths. Where two fragments meet, a constant is per site, and is to be multiplied by both coverages. The adsorbate's atoms vibrate harmonically on a rigid slab, with imaginary modes and those under 50 cm⁻¹ raised to that, which understates the entropy of what is loosely bound.", "°C": [200, 300, 400], "forward": {"rev-vdW-DF2_zero_point_change_to_the_top_eV": -0.1, "rev-vdW-DF2_prefactor_over_the_top_at_300_°C_per_s": "6.9e+12", "log10_rate_constant_per_s": {"rev-vdW-DF2": [5.3, 6.7, 7.7], "r²SCAN+rVV10": [5.6, 6.9, 7.8], "optB88-vdW": [6.0, 7.3, 8.2], "RPBE": [3.8, 5.5, 6.6], "range": [2.2, 1.8, 1.6], "range_without_RPBE": [0.7, 0.6, 0.5]}}, "backward": {"rev-vdW-DF2_zero_point_change_to_the_top_eV": -0.01, "rev-vdW-DF2_prefactor_over_the_top_at_300_°C_per_s": "8.8e+12", "log10_rate_constant_per_s": {"rev-vdW-DF2": [-1.9, 0.7, 2.6], "r²SCAN+rVV10": [-3.7, -0.7, 1.3], "optB88-vdW": [-2.5, 0.2, 2.1], "RPBE": [-1.5, 1.0, 2.8], "range": [2.2, 1.7, 1.5], "range_without_RPBE": [1.8, 1.4, 1.3]}}}, "in_rev-vdW-DF2": {"apart": {"CH3NCH*": "C to 1 Al and 1 Sc; N to 1 Al and 1 Sc", "CH3N*": "C to 1 Sc; H to 1 Sc; N to 2 Al and 1 Sc", "CH*": "C to 3 Al and 1 Sc"}, "along_the_path": {"before": {"eV_against_the_top_on_the_structures_mesh": -0.37, "parting_C1–N3_Å": 1.54, "bonded": "C to 2 Al and 1 Sc; N to 2 Al and 1 Sc"}, "top": {"eV_against_the_top_on_the_structures_mesh": 0.0, "parting_C1–N3_Å": 2.02, "bonded": "C to 2 Al and 1 Sc; N to 2 Al and 1 Sc; C to 1 Sc"}, "after": {"eV_against_the_top_on_the_structures_mesh": -1.03, "parting_C1–N3_Å": 3.04, "bonded": "C to 2 Al and 1 Sc; N to 2 Al and 1 Sc; C to 1 Sc"}}, "at_the_top": {"bonds_to_the_slab_Å": {"C1–Al(s)": [2.0, 2.07], "C1–Sc(s)": [2.33], "N3–Al(s)": [1.94, 1.99], "N3–Sc(s)": [2.31], "C4–Sc(s)": [2.8]}, "own_bonds_Å": {"C1–H2": 1.1, "N3–C4": 1.47, "C4–H5": 1.1, "C4–H6": 1.1, "C4–H7": 1.12}, "bader_charge_e": -2.55, "bader_charges_e": {"C1": -1.34, "H2": 0.04, "N3": -1.55, "C4": 0.3, "H5": 0.02, "H6": 0.03, "H7": -0.04}, "work_function_eV": {"clean": 4.43, "with_it": 4.0}, "d_band_centre_of_the_bonded_atoms_when_clean_eV": 1.95, "largest_move_of_a_slab_atom_Å": 0.32, "wavenumbers_cm-1": "456i 130 165 199 276 326 434 444 496 617 899 991 1085 1103 1374 1411 1456 2702 2927 2983 2989", "structure_Å": "C1 0.00 0.00 1.04; H2 -0.02 0.01 2.14; N3 1.07 -1.72 0.97; C4 1.62 -2.00 2.30; H5 0.89 -2.52 2.95; H6 1.97 -1.08 2.80; H7 2.51 -2.68 2.25; Sc(s) 0.04 2.04 -0.09; Al(s) -1.65 -0.35 -0.03; Al(s) 1.71 -0.18 -0.12; Sc(s) 2.82 -2.76 -0.12; Al(s) -0.11 -2.89 -0.03"}}, "run_times": ["a search for a fragment's poses with the learned potential PET-MAD (71 atoms): 486 s on 16 vCPUs (AMD EPYC).", "a search for a step's saddles with the learned potential PET-MAD (71 atoms): 508 s on 16 vCPUs (AMD EPYC).", "rev-vdW-DF2 search for a saddle and its ends in our DFT code, with the learned potential PET-MAD choosing the steps (71 atoms): 460 s on 16 vCPUs (AMD EPYC).", "rev-vdW-DF2 relaxation of a slab in our DFT code (64 atoms): 17 s on 16 vCPUs (AMD EPYC).", "rev-vdW-DF2 single point on a slab in our DFT code, with a search for lower electronic states, 3 runs (64 to 71 atoms): 14 to 168 s each on 16 vCPUs (AMD EPYC).", "r²SCAN+rVV10 single point on a slab in our DFT code, with a search for lower electronic states, 2 runs (64 to 71 atoms): 59 to 178 s each on 16 vCPUs (AMD EPYC, Intel Xeon).", "optB88-vdW single point on a slab in our DFT code, with a search for lower electronic states, 2 runs (64 to 71 atoms): 23 to 40 s each on 16 vCPUs (AMD EPYC).", "RPBE single point on a slab in our DFT code, with a search for lower electronic states, 2 runs (64 to 71 atoms): 12 to 55 s each on 16 vCPUs (AMD EPYC, Intel Xeon).", "searches for saddles and their ends with a learned potential, and not DFT (71 atoms): 14 s on one shared H100.", "rev-vdW-DF2 force constants of an adsorbate by finite differences in our DFT code, 2 runs (71 atoms): 275 to 313 s each on 16 vCPUs (AMD EPYC)."]}